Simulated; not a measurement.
{"formula": "NaCoZr2F11", "space_group": "C2/m", "property": "band gap and magnetic moments under pressure", "method": {"name": "r²SCAN+U (U = 2.3 eV on Co), from cells of slightly less and more volume with the shape and atoms relaxed, at 0 K", "program": "dft", "known_error": "In our tests of r²SCAN on nine mostly stiff crystals without moments, the gap's dE/d ln V was on average 1.0 eV from the measured one and its dE/dP 7 meV per GPa, though a soft crystal's error per GPa can be many times that, and those tests say nothing of a magnet's slopes."}, "notes": ["The remaining notes are on the crystal's structure and ground state.", "In our tests on five chlorides and bromides, the gap in r²SCAN with a U was up to 1.5 eV too narrow. We have tested no fluoride, whose gap may be several eV too narrow.", "r²SCAN+U can choose the wrong magnetic order, or give one to a crystal that really has none."], "caution": "Some of these results are doubtful; see the notes after them.", "structure": {"cell": {"a": 9.134, "b": 6.704, "c": 7.792, "beta": 116.32}, "sites": [["Na", "2a", 0, 0, 0], ["Co", "2c", 0, 0, 0.5], ["Zr", "4i", 0.4943, 0, 0.7646], ["F", "2d", 0, 0.5, 0.5], ["F", "4g", 0, 0.328, 0], ["F", "4i", 0.2467, 0, 0.6502], ["F", "4i", 0.2672, 0, 0.1078], ["F", "8j", 0.0167, 0.2039, 0.3109]], "relaxed_in": "r²SCAN+U (U = 2.3 eV on Co)", "starting_structure": "a measured one from the Crystallography Open Database"}, "values": {"gap_slope_with_pressure_meV_per_GPa": null, "gap_slope_with_log_volume_eV": null, "least_direct_gap_slope_with_log_volume_eV": null, "log_moment_slope_with_log_volume": null, "hydrostatic_bulk_modulus_GPa": null}, "ground_state": {"method": "r²SCAN+U", "program": "dft", "energy_above_hull_meV_per_atom": 6, "band_gap_eV": 4.05, "magnetic_order": "antiferromagnetic", "kind_of_order_is_decided_in_this_method": false}, "notes_on_the_results": {"notes": ["Under pressure the cell's shape doesn't follow smoothly, so the numbers that follow may be far off, and don't count as results. With 2% less and more volume (steps of 0.02 in ln V), and the shape and atoms relaxed, in the same magnetic order, the pressure changes by +0.51 and −1.63 GPa, which is a bulk modulus of 53.6 GPa. Each 1% of volume changes a by 0.39%, b by 0.40% and c by 0.15%, and the angles too. The r²SCAN+U gap changes by 0 meV when squeezed and by +11 meV when stretched. Those make no single slope. The squeezed side alone gives a dE/d ln V of 0.00 eV and the stretched side 0.53, and neither counts as a result. The least direct gap changes by +12 meV when squeezed and by +11 meV when stretched. Those make no single slope. The squeezed side alone gives a dE/d ln V of −0.61 eV and the stretched side 0.54, and neither counts as a result. The integral of the spin density's size, which is 0.20 μB per atom, changes by +0.01% when squeezed and by −0.02% when stretched, so d ln m/d ln V is −0.01.", "Its elastic constants didn't settle whether the structure is mechanically stable, and these results are for it with its symmetry kept.", "The remaining notes are on the crystal's structure and ground state.", "The magnetic order is undecided, since the lowest states are too close to rank with confidence.", "The gap depends on the order: in r²SCAN+U and on the same k-points, another state, with a net moment of 3.0 μB per formula unit, has a gap that is 0.06 eV narrower."]}, "run_times": {"this_property": ["r²SCAN+U relaxation in a fixed cell, 11 runs (30 atoms, 96 k-points, spin-polarised): from 84 s (3 steps) to 4.6 min (5 steps) on 16 vCPUs (AMD EPYC), summing to 34 min.", "r²SCAN+U single point with band energies, 3 runs (30 atoms, 96 k-points, spin-polarised): from 43 s to 55 s (both of those: bands at 45 k-points) on 16 vCPUs (AMD EPYC), summing to 2.5 min.", "Together these used 9.8 vCPU-hours."]}}